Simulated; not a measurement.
{"formula": "V4Mn5Ru", "space_group": "P4/mmm", "property": "orbital make-up of the electronic states", "method": {"name": "r²SCAN, with Löwdin's projections of the states", "program": "our DFT code", "known_error": "In our tests on 61 crystals, our DFT code and VASP agreed within 0.05 eV on a centre and 1 point on a share nine times in ten, but another choice of orbitals often changes a share by 10 to 60% of itself, and typically moves a centre by 0.1 eV, or by 0.3 for an early metal's d and 0.7 for a metal's p."}, "notes": ["Our DFT code projects the states on free atoms' orbitals, made orthogonal by Löwdin's method, and our own script averages over energy, so counts and shares are approximate.", "A shell's centre is the mean energy of the middle 80% of its filled states, over all its element's atoms, and its marks are the means around their 10% and 90% points. Its count includes its share of the bonds, so a formally empty shell has one too.", "Energies are from the Fermi level, and states are counted down to −12 eV, or −17 for V 3d. A shell may have gaps between its marks, so its centre is a mean and needn't be a level. Weight in a distant band can pull a mark far out, and the centre too.", "Densities of states are of both spins, and are converged to about 5%, except beside narrow peaks and in dips. Those at the Fermi level are averaged over about 0.1 eV, so beside a steep edge they take in its tail.", "The rest of the states lies in shells that aren't named, such as most elements' outer s, or in no orbital, as between the atoms. Most metals' empty p shells aren't projected on, so their neighbours' counts and shares take in part of that weight.", "The remaining notes are on the crystal's structure and ground state.", "r²SCAN can give a metal moments that are too large, or that the real one lacks, and can choose the wrong order.", "r²SCAN's large moments on V or Mn made several metals' volumes over 5% too large in our tests."], "structure": {"cell": {"a": 2.992, "c": 14.934}, "sites": [["V", "2g", 0, 0, 0.0995], ["V", "2g", 0, 0, 0.2988], ["Mn", "1c", 0.5, 0.5, 0], ["Mn", "2h", 0.5, 0.5, 0.1996], ["Mn", "2h", 0.5, 0.5, 0.3988], ["Ru", "1b", 0, 0, 0.5]], "relaxed_in": "r²SCAN", "starting_structure": "a calculated one from the Alexandria database"}, "values": {"filled_shells": {"V 3d": {"electrons_per_atom": 3.9, "centre_eV": -1.88, "lower_mark_eV": -3.6, "upper_mark_eV": -0.6}, "Mn 3d": {"electrons_per_atom": 5.8, "centre_eV": -2.46, "lower_mark_eV": -3.9, "upper_mark_eV": -0.9}, "Ru 4d": {"electrons_per_atom": 7.5, "centre_eV": -2.66, "lower_mark_eV": -4.6, "upper_mark_eV": -0.6}}, "states_at_the_fermi_level_per_eV_per_atom": 0.65, "mean_states_per_eV_per_atom_in_ranges_from_the_fermi_level": {"−1.5 to 0 eV": 1.1, "−0.3 to 0 eV": 0.61, "0 to 0.3 eV": 0.58, "0 to 1.5 eV": 0.65}, "shares_at_the_fermi_level_percent": {"V 3d": 44, "Mn 3d": 24, "Ru 4d": 14, "the rest": 17}, "states_at_the_fermi_level_per_eV_per_atom_of_its_element": {"V 3d": 0.73, "Mn 3d": 0.32, "Ru 4d": 0.95}}, "ground_state": {"method": "r²SCAN", "program": "our DFT code", "energy_above_hull_meV_per_atom": 38, "magnetic_order": "ferrimagnetic"}, "notes_on_the_results": {"notes": ["Within 1.5 eV of the Fermi level the density of states, per eV and atom and averaged over about 0.1 eV, is highest (1.66) at the upper end of that range. Within 1.5 eV of the Fermi level it is lowest (0.39) at +0.55 eV."]}, "run_times": {"this_property": ["Our DFT code, r²SCAN single point with density of states (10 atoms, 432 k-points, 2,420-point k-mesh for the density of states, spin-polarised): 45 s on 16 vCPUs (AMD EPYC)."]}}